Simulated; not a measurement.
{"formula": "Y3Al5O12", "space_group": "Ia-3d", "property": "Seebeck coefficient against doping and temperature", "of": {"carriers": "electrons"}, "method": {"name": "Boltzmann equation at a constant relaxation time, on HSE06's bands without spin–orbit coupling, as our own script fitted them to its levels and r²SCAN's", "program": "The DFT code and BoltzTraP2 26.3.1", "known_error": "In our only tests with gaps over 1 eV in r²SCAN, on three oxides and TiCoSb, whose gaps reach 2.2 eV, it fell short of all 14 measured coefficients, typically by a third. Those tests were with spin–orbit coupling."}, "notes": ["BoltzTraP2 interpolated the bands from 19 k-points that symmetry leaves distinct, and misses further points near the edges by about 4 meV.", "Each mass is that of one parabolic band with as many electrons and the same conductivity or Seebeck coefficient.", "While one sign of carrier conducts, the coefficient depends on how the relaxation time changes with energy, and not on its length. The second set of values has scattering in proportion to the density of states, which in doped crystals missed measurements by more, nearly always falling short, and sometimes had the wrong sign.", "The highest power factor is sought among the dopings of 10¹⁷ to 10²¹ per cm³ that give the coefficient the carriers' own sign, and leave the Fermi level within 0.5 eV of the gap.", "Doping only moves the Fermi level in the static crystal's bands, which is crude at 10²¹ per cm³. Phonon drag and polarons are left out, and whether the crystal can be so doped or so heated isn't calculated.", "The remaining notes are on the crystal's structure and ground state.", "The gap in r²SCAN is typically 20 to 30% too narrow, by our tests."], "caution": "Some of these results are doubtful; see the notes after them.", "structure": {"cell": {"a": 12.01}, "sites": [["Y", "24c", 0.125, 0, 0.25], ["Al", "16a", 0, 0, 0], ["Al", "24d", 0.375, 0, 0.25], ["O", "96h", 0.0307, 0.0504, 0.6489]], "relaxed_in": "r²SCAN", "starting_structure": "a measured one from the Crystallography Open Database"}, "values": {"net_doping_per_cm3": [1e+18, 1e+19, 1e+20, 1e+21], "seebeck_coefficient_microvolt_per_K": {"300 K": [-496, -300, -127, -28], "600 K": [-591, -394, -206, -49], "900 K": [-641, -443, -249, -69]}, "seebeck_coefficient_with_scattering_by_density_of_states_microvolt_per_K": {"300 K": [-446, -252, -87, 21], "600 K": [-536, -340, -155, 4], "900 K": [-586, -389, -196, -22]}, "conductivity_over_relaxation_time_1e18_per_ohm_m_s": {"300 K": [0.027, 0.26, 2.5, 23], "600 K": [0.025, 0.25, 2.4, 19], "900 K": [0.023, 0.23, 2.2, 16]}, "fermi_level_above_the_conduction_band_bottom_eV": {"300 K": [-0.08, -0.02, 0.06, 0.31], "600 K": [-0.23, -0.1, 0.03, 0.28], "900 K": [-0.39, -0.21, -0.02, 0.25]}, "conductivity_mass_in_electron_masses": {"300 K": [1.1, 1.1, 1.1, 1.2], "600 K": [1.1, 1.1, 1.2, 1.5], "900 K": [1.2, 1.2, 1.3, 1.8]}, "seebeck_mass_in_electron_masses": {"300 K": [1.0, 1.0, 1.0, 0.92], "600 K": [1.1, 1.1, 1.1, 0.83], "900 K": [1.0, 1.0, 1.0, 0.79]}, "highest_power_factor_over_relaxation_time_1e10_W_per_m_K2_s": {"300 K": 4.1, "600 K": 12, "900 K": 16}, "doping_at_that_power_factor_per_cm3": {"300 K": 1e+20, "600 K": 3e+20, "900 K": 3e+20}, "seebeck_coefficient_at_that_power_factor_microvolt_per_K": {"300 K": -118, "600 K": -140, "900 K": -169}, "gap_of_these_bands_eV": 6.25}, "ground_state": {"method": "r²SCAN", "program": "dft", "energy_above_hull_meV_per_atom": 0, "magnetic_order": "none"}, "notes_on_the_results": {"notes": ["The bands are r²SCAN's, corrected by a fit to HSE06's own levels at 19 k-points. Near the edges the fit misses a point that is left out of it by about 2 meV, on average.", "The bands have a gap of 6.26 eV, against a gap of 5.10 eV in r²SCAN.", "Within 0.3 eV of their bottom, the conduction bands have minima at Γ (one valley) and at Γ (one valley, 0.29 eV higher).", "These bands leave out spin–orbit coupling, which in so large a cell could need more than the 108 GiB of memory that we gave a run. It would change the coefficient wherever it splits or moves a band's edge. In the DFT code's r²SCAN, the bands have a gap of 5.09 eV with it, and a gap of 5.10 eV without."]}, "run_times": {"this_property": ["r²SCAN single point with band energies, 3 runs (80 atoms, 3×3×3 k-mesh): from 9 s (bands at 3 k-points) to 40 s (bands at 31 k-points) on 16 vCPUs (AMD EPYC), summing to 63 s.", "Gaussian-process model of a hybrid's correction to the bands, 2 runs: 1 s each on 4 vCPUs (Intel Xeon).", "HSE06 single point with band energies, 3 runs (80 atoms, 2×2×2 k-mesh, light settings): from 2.6 min (bands at 6 k-points) to 3.8 min (bands at 5 k-points) on 32 vCPUs (AMD EPYC), summing to 8.9 min.", "BoltzTraP2, band interpolation and Boltzmann transport (80 atoms, 60 bands, 19 irreducible k-points): 7 s on 4 vCPUs (Intel Xeon).", "BoltzTraP2, band interpolation and search for valleys (80 atoms, 60 bands, 19 irreducible k-points): 2 s on 4 vCPUs (Intel Xeon).", "Together these used 5.0 vCPU-hours."]}}